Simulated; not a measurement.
{"formula": "MnRhPt6", "space_group": "P4/mmm", "property": "Bader charges", "method": {"name": "r²SCAN, with Bader's analysis of the density", "program": "our DFT code", "known_error": "In our tests on over 100 crystals, our DFT code's and VASP's mean charges of an element differed by 0.01 e in the median, and by about 0.3 e at most, in perchlorates, where our DFT code's match a calculation with all the electrons."}, "notes": ["A Bader charge is not an oxidation state: in a salt it's usually smaller, and in an alloy it also counts how the atoms share the space.", "Our own script averages the atoms' charges, and gives any maximum of the density on a bond between two like atoms of a non-metal or metalloid to those atoms.", "Electrons between the atoms, as in an electride, count as an atom's unless the density has a maximum there.", "The values leave out spin–orbit coupling.", "The remaining notes are on the crystal's structure and ground state.", "The magnetic orders were compared without spin–orbit coupling, which is strong on Rh, and can change which is lowest.", "r²SCAN can give a metal moments that are too large, or that the real one lacks, and can choose the wrong order."], "structure": {"cell": {"a": 5.532, "c": 3.919}, "sites": [["Mn", "1a", 0, 0, 0], ["Rh", "1c", 0.5, 0.5, 0], ["Pt", "2f", 0, 0.5, 0], ["Pt", "4k", 0.2495, 0.2495, 0.5]], "relaxed_in": "r²SCAN", "starting_structure": "a calculated one from the Alexandria database"}, "values": {"mean_charges_e": {"Mn": 1.13, "Rh": 0.32, "Pt": -0.24}, "mean_basin_volumes_Å3": {"Mn": 9.6, "Rh": 13.4, "Pt": 16.2}}, "ground_state": {"method": "r²SCAN", "program": "our DFT code", "energy_above_hull_meV_per_atom": 28, "magnetic_order": "antiferromagnetic"}, "notes_on_the_results": {"notes": ["The remaining notes are on the crystal's structure and ground state.", "The crystal lies 28 meV per atom above another structure of this formula, one built by analogy with a form of MnPt₆Cu, in space group Fm-3m."]}, "run_times": {"this_property": ["Our DFT code, r²SCAN single point with Bader charges (16 atoms, 392 k-points, spin-polarised): 25 s on 16 vCPUs (AMD EPYC)."]}}